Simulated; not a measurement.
{"material": "amorphous Mg₃₅Si₃₀B₂₇Al₈ oxide", "nominal_atomic_percent": {"Al": 3.23, "B": 10.91, "Mg": 14.14, "O": 59.6, "Si": 12.12}, "how_its_cells_were_made": "The learned potential PET-MAD-S 1.6 cooled 6 melts of about 99 atoms (starting temperature 3900 to 4200 K) at 110 to 120 K/ps, with its pressure corrected to DFT's, to 45% of their starting temperature, and then to 300 K in a few ps. VASP, in r²SCAN+rVV10 without spin, then relaxed each glass's atoms and volume at 0 K. Springs kept the hot anions from pairing. So fast a quench leaves more disorder than a real glass has, and the composition may really crystallise or unmix.", "caution": "Some of these results are doubtful; see the notes after them.", "cell": "Number 6 of 6. One cell's values scatter about the glass's.", "atoms_in_the_cell": {"Al": 3, "B": 11, "Mg": 14, "O": 59, "Si": 12}, "structure": {"method": "A learned potential's quench, last relaxed in r²SCAN+rVV10 by our DFT code.", "cubic_cell_side_angstrom": 10.467, "positions_angstrom": {"Al": [[2.66, 5.9, 6.54], [6.89, 0.79, 7.62], [1.3, 5.87, 0.94]], "B": [[3.76, 0.73, 0.22], [5.82, 1.06, 3.29], [1.31, 1.56, 3.81], [5.93, 9.63, 5.32], [7.74, 4.03, 4.75], [8.59, 5.83, 6.34], [10.02, 2.11, 5.28], [4.75, 10.08, 8.81], [6.41, 9.27, 0.33], [2.22, 7.77, 9.83], [8.48, 2.21, 0.2]], "Mg": [[0.36, 0.96, 1.0], [7.35, 8.95, 2.67], [1.61, 0.03, 8.51], [0.17, 7.2, 8.44], [8.78, 9.92, 5.57], [8.7, 3.8, 8.01], [7.75, 6.54, 9.07], [4.03, 2.3, 8.58], [2.79, 2.93, 1.54], [8.56, 2.09, 3.16], [6.65, 5.24, 2.68], [3.47, 2.56, 5.12], [4.71, 7.49, 4.19], [3.09, 10.35, 3.56]], "O": [[4.57, 2.85, 6.65], [2.71, 5.02, 1.6], [2.31, 5.98, 4.08], [5.21, 3.94, 9.22], [7.71, 4.65, 9.56], [2.13, 1.95, 7.87], [4.8, 5.74, 3.37], [3.97, 2.03, 0.26], [3.78, 7.32, 5.96], [1.57, 6.54, 9.84], [2.3, 9.45, 6.66], [5.22, 0.76, 8.1], [1.57, 1.08, 2.55], [6.87, 10.27, 6.08], [9.36, 2.67, 9.65], [5.74, 9.79, 9.82], [6.05, 5.02, 7.07], [3.62, 8.5, 2.92], [9.04, 8.01, 9.28], [1.32, 2.49, 0.23], [4.65, 1.24, 3.72], [3.77, 10.38, 1.34], [0.22, 2.39, 4.06], [3.29, 7.96, 0.25], [8.16, 6.9, 5.61], [8.92, 8.86, 3.93], [8.13, 10.46, 8.5], [3.46, 0.12, 9.47], [5.73, 8.62, 1.38], [9.07, 1.77, 1.34], [6.2, 8.8, 4.3], [7.67, 6.89, 2.93], [6.99, 0.76, 2.93], [10.15, 6.45, 4.11], [10.4, 2.58, 6.51], [6.5, 3.51, 5.01], [6.01, 4.3, 1.23], [10.27, 10.3, 10.02], [8.91, 1.38, 5.09], [7.14, 2.3, 10.43], [2.13, 1.16, 4.81], [1.64, 8.63, 9.0], [8.49, 4.52, 5.83], [7.78, 9.42, 0.53], [8.14, 4.0, 3.48], [1.23, 6.98, 6.7], [1.05, 7.19, 2.04], [10.22, 9.18, 6.62], [7.16, 2.55, 7.37], [3.58, 5.59, 7.98], [4.55, 9.78, 5.57], [1.35, 8.43, 4.47], [4.49, 8.9, 8.05], [2.09, 4.19, 6.26], [9.06, 5.89, 7.61], [0.03, 4.74, 0.56], [3.26, 3.51, 3.46], [5.84, 6.63, 9.15], [0.6, 4.02, 8.5]], "Si": [[0.28, 3.51, 10.05], [8.72, 7.25, 4.09], [1.11, 7.04, 3.62], [8.88, 9.58, 9.64], [3.8, 8.81, 6.65], [4.05, 8.76, 1.4], [6.51, 3.85, 10.29], [3.35, 5.08, 3.11], [5.12, 5.45, 8.41], [6.03, 3.47, 6.59], [1.08, 8.51, 6.09], [1.29, 3.18, 7.26]]}}, "density": {"method": "The volume that VASP's r²SCAN+rVV10 gave after the learned potential's quench.", "known_error": "It was 4% from the measured density (root mean square) in 45 oxide glasses and dense films.", "g_per_cm3": 2.64}, "thermal_conductivity": {"method": "Calculated by the harmonic theory of Allen and Feldman, in r²SCAN+rVV10 without spin, by our plane-wave PAW DFT code. That relaxed the cell's atoms again at its volume, to 0.003 eV/Å, and found its force constants by perturbation theory, at 500 eV and Γ. They were interpolated to 4×4×4 wavevectors, with the long-ranged forces of the Born charges. A mode's diffusivity sums its couplings to the others by the heat flux, and we gave that sum's delta function a Gaussian's standard deviation of 1.5 meV, which is four spacings of the lower half of the modes. The modes have Bose–Einstein statistics, and the structure is frozen at every temperature. Anharmonicity, the long free paths of sound waves, any electrons' heat and a film's interfaces are left out.", "known_error": "It usually reads low, and it failed its check on films. For about 55 bulk oxide glasses at room temperature, it gave a median 0.8 of the measured value, and 0.65 to 1.1 for eight in ten. About a quarter of those were measured as diffusivities, which we multiplied by our own heat capacities. For 19 oxide and nitride films the median was 0.8 too, but that range was 0.5 to 1.6, and it predicted the changes between one laboratory's films no better than assuming none. In–Zn and In–Ga–Zn oxides read 0.45 to 0.75, and no oxide of Hf or Zr could be checked. Other temperatures are nearly unchecked, and the cold values can be much lower still, as Si₃N₄'s was at 100 K.", "at_300_k_w_per_m_k": 0.909, "along_x_y_and_z_at_300_k_w_per_m_k": [0.969, 0.812, 0.945], "by_temperature_w_per_m_k": {"100 K": 0.455, "150 K": 0.639, "200 K": 0.763, "250 K": 0.848, "300 K": 0.909, "400 K": 0.986, "500 K": 1.03, "600 K": 1.06}}, "dielectric_response": {"method": "Perturbation theory in r²SCAN+rVV10 by our DFT code, on a shifted 2×2×2 mesh, with the ions' part from the harmonic modes at Γ. One soft mode can dominate that part in a cell.", "known_error": "These weren't themselves checked against measurements. In 356 oxide cells both constants were a median 2% above those of a method in VASP, whose static constant erred by about 25% against measured oxides. That one was 1.6 to 1.8 times too high for five of nine films with much La or Zr, and only 0.4 to 0.6 of the four highest measured constants, those of Nb₂O₅, SrTa₂O₆, LaLuO₃ and a bismuth borate.", "electronic_dielectric_constant": 2.51, "static_dielectric_constant": 7.33, "mean_born_charges_e": {"Al": 2.77, "B": 2.08, "Mg": 2.06, "O": -1.64, "Si": 3.04}}, "notes_on_the_results": {"caution": ["In this cell, as last relaxed in r²SCAN+rVV10 by our DFT code, boron has only two neighbours within 2 Å at 1 of 11 sites. The learned potential's fast quench often leaves such atoms, which a real glass needn't have. In r²SCAN+rVV10, cells with them typically have a harmonic mode at 1,800 to 2,100 cm⁻¹, which cells without them lack."]}, "run_times": ["r²SCAN+rVV10 relaxation, perturbation theory with a field and Allen–Feldman sums in our DFT code (99 atoms): 377 s on 16 vCPUs (AMD EPYC)."]}